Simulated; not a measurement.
{"formula": "NaAcSn2Br8", "space_group": "P2/m", "property": "Bader charges", "method": {"name": "r²SCAN+rVV10, with Bader's analysis of the density", "program": "our DFT code", "known_error": "In our tests on over 100 crystals, our DFT code's and VASP's mean charges of an element differed by 0.01 e in the median, and by about 0.3 e at most, in perchlorates, where our DFT code's match a calculation with all the electrons."}, "notes": ["Sites are numbered by element in the order of the structure's list, and are given only where an element's atoms differ by 0.05 e or more.", "A Bader charge is not an oxidation state: in a salt it's usually smaller, and in an alloy it also counts how the atoms share the space.", "Our own script averages the atoms' charges, and gives any maximum of the density on a bond between two like atoms of a non-metal or metalloid to those atoms.", "The values leave out spin–orbit coupling.", "The remaining notes are on the crystal's structure and ground state.", "The gap of a halide in r²SCAN+rVV10 is typically 25 to 35% too narrow, by our tests."], "structure": {"cell": {"a": 6.762, "b": 8.851, "c": 7.064, "beta": 90.88}, "sites": [["Na", "1a", 0, 0, 0], ["Ac", "1b", 0, 0.5, 0], ["Sn", "2l", 0.5, 0.2339, 0.5], ["Br", "2m", 0.2536, 0, 0.649], ["Br", "2n", 0.2445, 0.5, 0.6442], ["Br", "4o", 0.2533, 0.2409, 0.1479]], "relaxed_in": "r²SCAN+rVV10", "starting_structure": "a calculated one from the Alexandria database"}, "values": {"mean_charges_e": {"Na": 0.88, "Ac": 2.18, "Sn": 1.23, "Br": -0.69}, "charges_of_unlike_sites_e": {"Br1": -0.62, "Br2": -0.69, "Br3": -0.72}, "mean_basin_volumes_Å3": {"Na": 9.7, "Ac": 25.8, "Sn": 23.7, "Br": 41.8}}, "ground_state": {"method": "r²SCAN+rVV10", "program": "our DFT code", "energy_above_hull_meV_per_atom": 86, "magnetic_order": "none"}, "run_times": {"this_property": ["Our DFT code, r²SCAN+rVV10 single point with Bader charges (12 atoms, 96 k-points): 19 s on 16 vCPUs (Intel Xeon)."]}}